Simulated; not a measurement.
{"step": "Al(CH3)* → Al* + CH3*", "face": "RuAl(110)", "about": "Part of a network of reactions for the thermal atomic layer deposition of RuAl on itself. The slab was cut from the crystal at rev-vdW-DF2's lattice (a = 2.993 Å), and is 6.3 Å thick, with its lowest 50% of atoms held and Al and Ru outermost. In rev-vdW-DF2 its surface energy is 42% above that of the lowest face that was tried, (100), at chemical potentials midway between those of the film's equilibria with its two neighbouring solids. In rev-vdW-DF2's tests of this slab with Cl, CO and an adatom, a finer k-mesh than the energies' moved an energy of adsorption by up to 0.007 eV (0.4%), a wider cell (where the site was the same) by 0.01 eV (0.6%), and more held layers by 0.05 eV (2.7%), where the percentages are of those energies' mean size. The clean slab has no moment in rev-vdW-DF2, but r²SCAN+rVV10 has a magnetic state that is 1 meV an atom lower, which isn't used.", "method": "Plane-wave PAW DFT in our DFT code. rev-vdW-DF2 made the structures and vibrations, from starts that learned potentials proposed, and r²SCAN+rVV10, optB88-vdW and RPBE are single points on those structures. optB88-vdW is close kin to rev-vdW-DF2, so their agreement shows little, and RPBE has no dispersion, so it binds large fragments too weakly. A star marks what is adsorbed. Each fragment is alone in its cell on a clean face, where a film that grows is crowded and rough. Energies are electronic, with no zero-point energy unless they say so. The slab is Al32Ru32, with its lowest 32 atoms held, in a cell of 1.01 nm² by 25 Å, with a dipole correction. Its k-mesh is 2×2 shifted for structures and 3×3 for energies, which are extrapolated from a Gaussian smearing of 0.2 eV. Each energy had a search for lower electronic states. rev-vdW-DF2's also tested for a magnet, and the other methods have spin only where it found one. Wavenumbers are with the slab held still, so by the reduced mass the stretch of a bond to one of its atoms is too low, by up to about half where that atom is much the lighter. Reactants and products are each at their lowest found, and apart, from runs that aren't among those timed here. Atoms count as bonded within 1.22 times the sum of their covalent radii plus 0.1 Å, and hollows of different stacking aren't told apart.", "search": "The learned potential PET-MAD began 18 scans and 40 guesses with the bonds half made, and refined the lowest, which it also tried at 24 other places. Another learned potential climbed from 32 copies of the lowest tops. DFT tried 1 of the lowest paths, and a lower one may exist. Moves between sites and conformers are taken to be faster than the step. One calculator jumped between all these structures, which is the likely cause of any warning on its trajectory's energy.", "known_errors": ["Against 15 barriers of small molecules on Ru, Rh, Ir and NiAl, derived from measurements (three are those of functionals that match molecular beams, one of them RPBE), the mean absolute error was 0.41 eV (46% of the mean size) in rev-vdW-DF2, 0.50 (55%) in r²SCAN+rVV10, 0.35 (39%) in optB88-vdW and 0.16 (18%) in RPBE. On average rev-vdW-DF2 put the 7 from the gas 0.56 eV (77%) too low, the 5 splittings on the surface 0.29 eV (31%) too low and the 3 recombinations 0.28 eV (22%) too high. In rev-vdW-DF2, 29 differences between them of over 0.2 eV (0.87 on average) were 58% off, and 86% had the right sign. So rev-vdW-DF2 missed our pass mark (0.2 eV and 25%, with differences under 50% off and 85% right in sign). RPBE met it. Trends between faces are barely tested. No measured case had a halogen, a precursor or a large ligand, or was on Mo or a silicide.", "In all 26 whole reactions that were checked against tabulated enthalpies (of metal halides, carbonyls and RuO₄), all four methods put the way from the gaseous precursor to the film too far uphill, by a mean 1.6 to 1.9 eV a molecule (47% to 57% of the mean size). Their spread doesn't show this error, and how it's shared among the steps is unknown.", "A random 162 steps were searched again on PET-MAD alone, about three times as hard and from another seed. In rev-vdW-DF2 its top was over 0.1 eV lower (about 14% of a typical barrier) in 24, and that much higher in 11. Only 10 of the lower ones were converged saddles that lead to the products, and those were at most 0.5 eV lower.", "As a test of the program alone, VASP made r²SCAN+rVV10 single points on the same structures for 1099 steps of smaller fragments without spin. Its barriers differed from our DFT code's by a mean 0.004 eV (0.6% of their mean size), and by at most 0.03."], "outcome": "The top is a saddle that was converged on DFT's forces, with a negative curvature along its mode. DFT relaxations from its two sides gave the structures before and after it. Those could stop at 0.05 eV/Å, so either may be a shelf and no true minimum.", "top_above_the_reactants_eV": {"rev-vdW-DF2": 0.88, "r²SCAN+rVV10": 0.97, "optB88-vdW": 0.94, "RPBE": 1.21, "range": "0.33 eV, 33% of their mean size (0.09 eV without RPBE)"}, "reaction_energy_eV": {"rev-vdW-DF2": 0.32, "r²SCAN+rVV10": 0.33, "optB88-vdW": 0.43, "RPBE": 0.76, "range": "0.44 eV, 96% of their mean size (0.11 eV without RPBE)", "signs": "agree"}, "rates": {"about": "By transition-state theory, at kT/h over the highest in free energy of the top and the two sides, with no tunnelling, diffusion or count of equivalent paths. Where two fragments meet, a constant is per site, and is to be multiplied by both coverages. The adsorbate's atoms vibrate harmonically on a rigid slab, with imaginary modes and those under 50 cm⁻¹ raised to that, which understates the entropy of what is loosely bound.", "°C": [200, 300, 400], "forward": {"rev-vdW-DF2_zero_point_change_to_the_top_eV": -0.04, "rev-vdW-DF2_prefactor_over_the_top_at_300_°C_per_s": "4.5e+11", "log10_rate_constant_per_s": {"rev-vdW-DF2": [2.7, 4.2, 5.3], "r²SCAN+rVV10": [1.7, 3.4, 4.7], "optB88-vdW": [2.0, 3.7, 4.9], "RPBE": [-0.9, 1.3, 2.9], "range": [3.6, 2.9, 2.4], "range_without_RPBE": [1.0, 0.8, 0.6]}}, "backward": {"rev-vdW-DF2_zero_point_change_to_the_top_eV": 0.01, "rev-vdW-DF2_prefactor_over_the_top_at_300_°C_per_s": "1.2e+13", "log10_rate_constant_per_s": {"rev-vdW-DF2": [7.0, 8.1, 8.9], "r²SCAN+rVV10": [6.1, 7.3, 8.2], "optB88-vdW": [7.5, 8.5, 9.2], "RPBE": [8.1, 9.0, 9.6], "range": [2.0, 1.7, 1.4], "range_without_RPBE": [1.4, 1.2, 1.0]}}}, "in_rev-vdW-DF2": {"apart": {"Al(CH3)*": "Al to 2 Al and 2 Ru", "Al*": "Al to 2 Al and 2 Ru", "CH3*": "C to 1 Al and 2 Ru"}, "along_the_path": {"before": {"eV_against_the_top_on_the_structures_mesh": -0.88, "parting_Al1–C2_Å": 1.96, "bonded": "Al to 2 Al and 2 Ru"}, "top": {"eV_against_the_top_on_the_structures_mesh": 0.0, "parting_Al1–C2_Å": 2.45, "bonded": "Al to 2 Al and 2 Ru; C to 1 Ru"}, "after": {"eV_against_the_top_on_the_structures_mesh": -0.35, "parting_Al1–C2_Å": 3.28, "bonded": "Al to 2 Al and 2 Ru; C to 2 Ru; H to 1 Ru"}}, "at_the_top": {"bonds_to_the_slab_Å": {"Al1–Ru(s)": [2.38, 2.42], "Al1–Al(s)": [2.84, 2.84], "C2–Ru(s)": [2.27]}, "own_bonds_Å": {"Al1–C2": 2.45, "C2–H3": 1.1, "C2–H4": 1.1, "C2–H5": 1.13}, "bader_charge_e": 0.68, "bader_charges_e": {"Al1": 1.1, "C2": -0.41, "H3": -0.0, "H4": -0.0, "H5": -0.01}, "work_function_eV": {"clean": 4.91, "with_it": 4.5}, "d_band_centre_of_the_bonded_atoms_when_clean_eV": -0.83, "largest_move_of_a_slab_atom_Å": 0.19, "wavenumbers_cm-1": "186i 104 140 197 217 289 359 559 696 1188 1350 1381 2602 2899 2957", "structure_Å": "Al1 0.00 0.00 1.87; C2 -1.40 -1.98 2.24; H3 -0.57 -2.35 2.86; H4 -2.03 -1.32 2.86; H5 -2.04 -2.89 2.09; Al(s) -1.74 1.19 -0.04; Al(s) 1.70 -1.24 -0.04; Ru(s) 0.87 1.24 0.03; Ru(s) -0.95 -1.35 0.10"}}, "run_times": ["a search for a fragment's poses with the learned potential PET-MAD (69 atoms): 109 s on 16 vCPUs (AMD EPYC).", "a search for a step's saddles with the learned potential PET-MAD (69 atoms): 595 s on 16 vCPUs (Intel Xeon).", "rev-vdW-DF2 search for a saddle and its ends in our DFT code, with the learned potential PET-MAD choosing the steps (69 atoms): 317 s on 16 vCPUs (AMD EPYC).", "rev-vdW-DF2 relaxation of a slab in our DFT code (64 atoms): 22 s on 16 vCPUs (AMD EPYC).", "rev-vdW-DF2 single point on a slab in our DFT code, with a search for lower electronic states, 3 runs (64 to 69 atoms): 15 to 615 s each on 16 vCPUs (AMD EPYC, Intel Xeon).", "r²SCAN+rVV10 single point on a slab in our DFT code, with a search for lower electronic states, 2 runs (64 to 69 atoms): 97 to 202 s each on 16 vCPUs (AMD EPYC, Intel Xeon).", "optB88-vdW single point on a slab in our DFT code, with a search for lower electronic states, 2 runs (64 to 69 atoms): 29 to 45 s each on 16 vCPUs (AMD EPYC).", "RPBE single point on a slab in our DFT code, with a search for lower electronic states, 2 runs (64 to 69 atoms): 24 to 32 s each on 16 vCPUs (AMD EPYC).", "searches for saddles and their ends with a learned potential, and not DFT (69 atoms): 12 s on one shared H100.", "rev-vdW-DF2 force constants of an adsorbate by finite differences in our DFT code (69 atoms): 508 s on 16 vCPUs (Intel Xeon)."]}